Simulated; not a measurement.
{"formula": "GeO2", "space_group": "P4_12_12", "property": "Pockels effect", "method": {"name": "r²SCAN perturbation theory for χ⁽²⁾, the Raman tensors, the Born charges and the vibrations at Γ, in a clamped cell at 0 K and at low optical frequency", "program": "The DFT code, with our own scripts for combining those by Veithen, Gonze and Ghosez's formula", "known_error": "In our tests on ten bulk crystals with gaps over 1.5 eV in r²SCAN, a main entry was typically 16% from the measured one and 0.6 to 1.3 times it, but three or four times off against films of AlN and GaN, and other entries were rougher."}, "notes": ["r is in Voigt's notation, with x, y and z along a, b and c. Symmetry gives the entries that aren't listed, and all change sign in the inverted crystal.", "Each largest value is over all polarisations of the light and directions of the field. The field's sense, which isn't given, is the one that makes r positive, and its parts' signs follow that.", "A field E changes the refractive index n by −n³rE/2.", "The remaining notes are on the crystal's structure and ground state.", "The gap in r²SCAN is typically 20 to 30% too narrow, by our tests."], "structure": {"cell": {"a": 4.98, "c": 7.11}, "sites": [["Ge", "4a", 0.1742, 0.1742, 0], ["O", "8b", 0.1671, 0.7742, 0.4573]], "relaxed_in": "r²SCAN", "starting_structure": "a calculated one from the Materials Project"}, "values": {"largest_r_pm_per_V": 0.28, "largest_n3r_pm_per_V": 1.31, "largest_n3r_over_the_permittivity_along_the_field_pm_per_V": 0.23, "of_the_largest_r": {"light_polarised": "at θ = 45° from z, at any φ", "field": "at θ = 90° from z and at the light's φ plus 90°", "electrons_part_pm_per_V": 0.0, "ions_part_pm_per_V": 0.28, "clamped_permittivity_along_the_field": 5.69, "vibrations_that_give_most": [{"frequency_cm-1": 203, "part_pm_per_V": 0.16, "kinetic_energy": "99% on O"}, {"frequency_cm-1": 476, "part_pm_per_V": 0.11, "kinetic_energy": "73% on O and 27% on Ge"}, {"frequency_cm-1": 313, "part_pm_per_V": 0.07, "kinetic_energy": "73% on Ge and 27% on O"}]}, "r_pm_per_V": {"r41": 0.28}, "electrons_parts_pm_per_V": {"r41": 0.0}, "ions_parts_pm_per_V": {"r41": 0.28}, "refractive_indices_for_light_polarised": {"across c": 1.669, "along c": 1.664}}, "measured": ["Measured on GeO2 (α-quartz type, P3121): refractive index 1.695 (in the basal plane).", "Measured on GeO2 (α-quartz type, P3121): refractive index 1.735 (along c).", "Measured on GeO2 (P3221): refractive index 1.695 (single crystal, at 589 nm, in the basal plane, polarizing microscope).", "Measured on GeO2 (P3121): refractive index 1.735 (at 589 nm, along c, polarizing microscope)."], "ground_state": {"method": "r²SCAN", "program": "dft", "energy_above_hull_meV_per_atom": 72, "magnetic_order": "none"}, "notes_on_the_results": {"notes": ["The electrons' response keeps r²SCAN's own gap, which is about 4.2 eV on its k-mesh, though a mesh can miss the band edges. The cell is clamped, as above its acoustic resonances, so the part that a piezoelectric strain adds is left out.", "The product n³r is largest for about the same light and field as r.", "The ratio of n³r to the clamped permittivity along the field is largest for about the same light and field as r.", "The remaining notes are on the crystal's structure and ground state.", "The crystal lies 72 meV per atom above another structure of this formula, one from the Materials Project in space group P4_2/mnm."]}, "run_times": {"this_property": ["r²SCAN DFPT Raman tensors and χ⁽²⁾ with their ground state (12 atoms, 48 k-points, further k-points of its own for the field's response): 38 s on 16 vCPUs (AMD EPYC).", "r²SCAN DFPT Γ-point phonons, permittivity and Born charges with their ground state (12 atoms, 64 k-points, further k-points of its own for the field's response): 24 s on 16 vCPUs (AMD EPYC).", "Together these used 17 vCPU-minutes."]}}